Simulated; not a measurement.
{"formula": "Pd2In3", "space_group": "P-3m1", "property": "shifts of the vibrations at Γ with pressure", "method": {"name": "harmonic modes at Γ, from force constants by perturbation theory in r²SCAN, in cells with 2% less and more volume, with the shape and atoms relaxed", "program": "The DFT code, with our own scripts for the modes and their slopes", "known_error": "In our only test on a metal, Sb, the slope was nearly twice the measured one, while in 14 insulators without moments, half of 62 measured slopes, all under 10 cm⁻¹ per GPa, were met within 0.4."}, "notes": ["A Grüneisen parameter is −d ln ν/d ln V, and a slope is that times the frequency over the bulk modulus, both at zero pressure and 0 K.", "In our tests, two codes' Grüneisen parameters differed by up to 0.15 for lines above 170 cm⁻¹, and mostly by up to 0.4 for those from 90 to 150, and none under 90 was compared. For a line near 90 cm⁻¹ that pressure softens fast, they were −5.9 and −4.4.", "The k-points can move a metal's low modes far: in our tests a denser mesh raised one by half in one metal, and made a large imaginary one real in another."], "caution": "Some of these results are doubtful; see the notes after them.", "structure": {"cell": {"a": 4.562, "c": 5.537}, "sites": [["Pd", "2d", "1/3", "2/3", 0.1493], ["In", "1a", 0, 0, 0], ["In", "2d", "1/3", "2/3", 0.6445]], "relaxed_in": "r²SCAN", "starting_structure": "a calculated one from the Materials Project"}, "values": {"highest_mode_slope_cm-1_per_GPa": 3.8, "highest_mode_gruneisen_parameter": 2.23, "least_gruneisen_parameter_of_modes_from_50_cm-1": 1.6, "modes": [{"frequency_cm-1": 90, "symmetry": "A2u", "allowed_in": "infrared", "gruneisen_parameter": 1.6, "slope_cm-1_per_GPa": 1.4, "kinetic_energy_and_motion": "In 85%"}, {"frequency_cm-1": 93, "symmetry": "Eg", "allowed_in": "Raman", "gruneisen_parameter": 2.1, "slope_cm-1_per_GPa": 1.9, "kinetic_energy_and_motion": "In 55%, Pd 45%"}, {"frequency_cm-1": 97, "symmetry": "Eu", "allowed_in": "infrared", "gruneisen_parameter": 2.8, "slope_cm-1_per_GPa": 2.6, "kinetic_energy_and_motion": "In 71%, Pd 29%"}, {"frequency_cm-1": 104, "symmetry": "A1g", "allowed_in": "Raman", "gruneisen_parameter": 2.1, "slope_cm-1_per_GPa": 2.1, "kinetic_energy_and_motion": "Pd 60%, In 40%"}, {"frequency_cm-1": 136, "symmetry": "Eg", "allowed_in": "Raman", "gruneisen_parameter": 2.9, "slope_cm-1_per_GPa": 3.7, "kinetic_energy_and_motion": "Pd 55%, In 45%"}, {"frequency_cm-1": 168, "symmetry": "Eu", "allowed_in": "infrared", "gruneisen_parameter": 2.6, "slope_cm-1_per_GPa": 4.1, "kinetic_energy_and_motion": "In 68%, Pd 32%"}, {"frequency_cm-1": 177, "symmetry": "A2u", "allowed_in": "infrared", "gruneisen_parameter": 2.23, "slope_cm-1_per_GPa": 3.7, "kinetic_energy_and_motion": "In 53%, Pd 47%"}, {"frequency_cm-1": 178, "symmetry": "A1g", "allowed_in": "Raman", "gruneisen_parameter": 2.23, "slope_cm-1_per_GPa": 3.8, "kinetic_energy_and_motion": "In 60%, Pd 40%"}], "bulk_modulus_GPa": 106, "percent_change_of_axes_for_1_percent_of_volume": {"a": 0.37, "c": 0.26}}, "ground_state": {"method": "r²SCAN", "program": "dft", "energy_above_hull_meV_per_atom": 0, "magnetic_order": "none"}, "notes_on_the_results": {"notes": ["If it's really a metal, free electrons largely hide the infrared lines.", "A separate calculation of its harmonic spectrum, by frozen waves, found no imaginary mode at its own wavevectors."]}, "run_times": {"this_property": ["r²SCAN relaxation in a fixed cell, 7 runs (5 atoms, 972 k-points): from 6 s (1 step) to 17 s (3 steps) on 16 vCPUs (AMD EPYC), summing to 69 s.", "r²SCAN DFPT Γ-point phonons with their ground state, 3 runs (5 atoms, 972 k-points): 83 s to 2.1 min each on 16 vCPUs (AMD EPYC), summing to 5.2 min.", "Together these used 1.7 vCPU-hours."]}}